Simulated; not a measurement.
{"formula": "Zr2Cu", "space_group": "I4/mmm", "property": "optical response and colour of a metal", "method": {"name": "r²SCAN", "program": "dft", "known_error": "In our tests on 21 metals, its reflectance near 633 nm missed the measured one by 4 percentage points in the median, but by 19 to 28 in copper, TiN and AuAl₂, and in an earlier test by 38 in VN."}, "notes": ["The spectrum is that of independent particles, without local fields or spin–orbit coupling. The free electrons' damping isn't calculated, but taken as 0.1 eV. The transitions between bands are smeared by 0.1 eV, and their lifetimes, which would smooth peaks and dips, are left out.", "A reflectance is a flat surface's at normal incidence, and the colour is that of its mirror reflection in daylight. They and ε are means over polarisations. The film is free-standing and has that mean ε, and the sunlight is AM1.5G. The sphere is far smaller than the wavelength, and a value for a range is a mean over photon energy. The dip is the lowest clear local minimum from 390 to 750 nm, and its place is only rough.", "r²SCAN puts the filled d bands of Cu too high, so any transitions from them begin too low, in a true metal by some tenths of an eV.", "The lowest plasmon is taken as the first energy at which ε₁ rises through zero with an ε₂ under 2, or under 5 if that zero is sharp. The strongest peak of energy loss can lie far higher. Over 8 eV ε₁ often grazes zero, so the plasmon can be many eV wide, and another zero could have counted. Its energy hasn't been tested against measurement."], "caution": "The crystal's structure or ground state is in some doubt; see the notes after the results.", "structure": {"cell": {"a": 3.218, "c": 11.192}, "sites": [["Zr", "4e", 0, 0, 0.3463], ["Cu", "2a", 0, 0, 0]], "relaxed_in": "r²SCAN", "starting_structure": "a measured one from the Crystallography Open Database"}, "values": {"unscreened_plasma_energy_of_free_electrons_eV": 3.89, "least_unscreened_plasma_energy_over_polarisations_eV": 3.49, "polarisation_of_plasmon_and_onset": "across c", "lowest_plasmon_eV": 15.58, "interband_onset_eV": null, "reflectance_percent": {"450 nm": 63, "550 nm": 57, "633 nm": 55, "650 nm": 56}, "permittivity_at_633_nm": {"ε1": -0.08, "ε2": 21}, "dip_in_reflectance": {"wavelength_nm": 610, "reflectance_percent": 54}, "interband_ε2": {"0.5 eV": 55, "0.75 eV": 51, "1 eV": 40, "1.25 eV": 38, "1.5 eV": 32, "2 eV": 21, "3 eV": 12, "5 eV": 10}, "plasmonic_quality_−ε1/ε2_at_633_nm": 0.0, "colour_CIELAB": {"L*": 81, "a*": -3, "b*": -5, "C*": 6}, "sunlight_absorbed_by_an_opaque_piece_percent": 39, "daylight_through_a_10_nm_film_percent": 18, "width_of_hyperbolic_range_eV": 0.0, "absorption_of_a_small_sphere_in_water_um2_per_um3": {"400 to 700 nm": 14, "700 to 1350 nm": 4.5}, "mean_interband_ε2_from_800_to_2500_nm": 43}, "ground_state": {"method": "r²SCAN", "program": "dft", "energy_above_hull_meV_per_atom": 0, "magnetic_order": "none"}, "notes_on_the_results": {"notes": ["The free electrons' plasma energy is 3.89 eV (4.1 across c and 3.5 along c). The plasmon is given for light polarised across c, where the crystal conducts best. That polarisation's ε₁ first rises through zero at 0.90 eV, but with an ε₂ of 37 that is too damped to count as a plasmon. The lowest zero that is sharp, or has little loss, is the plasmon at 15.58 eV.", "Up to 8 eV, the mean ε₂ of the transitions between bands has local peaks of 28 at 2.4 eV and 4.8 at 7.4 eV. For light polarised across c, the ε₂ of the transitions between bands is already over 1 at 0.3 eV, the lowest energy that is looked at, so no onset is given. A clear window, in which it stays under 1 just above the plasmon, is looked for only where the plasmon lies under 5 eV.", "At 633 nm, by axis, ε is 4.3 + 19i across c and −8.8 + 24i along c. Depending on the polarisation, it reflects 50% across c and 64% along c, a contrast of 14 points.", "The absorption of a small sphere of it in water has no strong, clear peak between 0.5 and 5 eV, but rises to 50 μm² per μm³ by 5 eV. The sphere's plasmon needs ε₁ near −3.5 and a small ε₂.", "From 3.77 eV to 4.45 eV, ε₁ is negative for one polarisation and positive for another, and that is the widest of several such stretches. But to count as hyperbolic it has to be larger in size than ε₂ in both, and no such range is 0.05 eV wide. Within that stretch it comes nearest at 4.32 eV, where ε is −1.5 + 11i across c and 0.94 + 9.4i along c.", "The remaining notes are on the crystal's structure and ground state.", "Learned potentials relaxed some other structures of this formula and put them higher, and DFT didn't calculate them, so one may still be lower."]}, "run_times": {"this_property": ["r²SCAN single point with independent-particle optics (3 atoms, 1,125 k-points, 28 empty bands): 4.5 min on 4 vCPUs (AMD EPYC)."]}}